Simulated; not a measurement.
{"title": "Diffusion of Bi through TiSi₂, by Si vacancies", "series": ["Bi in silicides, on a non-metal's site", "Guests in TiSi₂, on the Si site"], "method": "Plane-wave PAW DFT in our DFT code, in a neutral periodic cell of the ideal crystal, of fixed size, at 0 K, with no zero-point energy or spin–orbit coupling. The learned potential PET-OMat-S 1.0 proposed starting structures, and gives none of the values. r²SCAN relaxed them with quicker settings: a 2×2×2 k-mesh, a smearing of 0.2 eV, coarser grids, larger cores for a host's late metals, and plane waves that fade out around 390 eV. r²SCAN's energies are single points at those structures, on a 6×6×5 mesh (interpolated from a coarser one) with that cutoff at 390 eV and a search for lower electronic and magnetic states, and are extrapolated from a smearing of 0.1 eV to none. PBEsol, RPBE and optB86b-vdW gave single points on the coarse mesh, with spin only where r²SCAN has moments and with those structures stretched to each one's own lattice, and take r²SCAN's correction for the mesh.", "search": "The potential found 24 forms and tried 87 paths between them. r²SCAN then made 17 relaxations, screened the saddles that could matter by single points, and made 18 climbing-image elastic bands, from bent starts. No saddle's vibrations were calculated. The search allows one vacancy, within 5.5 Å of the guest, and at most one host atom on a wrong site, so it leaves out clusters of vacancies. This is diffusion through the perfect lattice, while in a real film grain boundaries are often much faster.", "definitions": "The migration barrier is the highest saddle of the lowest path found on which the guest can travel without end, over the defect's lowest form. The pair has to travel as a whole, so the vacancy must also get round the guest, or leave it and come back. A binding energy is positive where the two attract. The activation energies are the highest saddle over the lone guest on its site, with and without the cost of making the vacancy, and hold at low temperature while few guests are paired. But where a vacancy costs less than the binding energy, most guests on these sites are paired in equilibrium, so the one with equilibrium vacancies counts from the pair, and equals the migration barrier. Clusters aren't allowed for. A guest that prefers another sort of site has to pay that difference too. A removed host atom goes to a reservoir at either of two limits. Each is where the host meets that pure element (hexagonal close-packed Ti; diamond-cubic Si) or, if that comes first, where the other element's vacancies cost nothing. Each method has its own limits, which are named as in r²SCAN. These are outer bounds, which ignore antisites, the host's other compounds and any that the guest would form. A relaxation volume is by how much the defect would swell the crystal at a fixed shape (which the bulk modulus also assumes), and directions are on the conventional cell's three axes.", "known_errors": "Against measurements, the main method's activation energies with equilibrium vacancies, taken at a pure element's chemical potential or midway between the two and not at these records' narrower limits, were 51% off on average (2.25 eV, and at worst 101% too high, for Mo in MoSi₂) for 10 cases in TiC, ZrC, NbC, NiAl, MoSi₂, TiSi₂, CoSi₂ and TiN, and 9 were too high. That misses our mark for the values. The other functionals erred alike. The cell's size and the search's limits explain a part. The rest, which wasn't tested, is probably that real samples are off stoichiometry, and diffuse by clusters of defects or along boundaries. So diffusion in a real film may be many decades faster. The barrier wasn't checked apart from the other terms. In tests, a final mesh 1.6 times as dense moved 9 barriers by 0.01 eV on average (0.4% of their size, and 0.03 eV at most), and 21 vacancies' formation energies by 0.03 eV on average (1.4% of their size, and 0.13 eV at most). Cells of twice the size moved 14 barriers by 0.09 eV on average (3.0% of their size, and 0.39 eV at most), and 12 vacancies' formation energies by 0.07 eV on average (2.3% of their size, and 0.29 eV at most). VASP in our DFT code's place moved 7 barriers by 0.01 eV on average (0.3% of their size, and 0.02 eV at most), and 4 vacancies' formation energies by 0.01 eV on average (0.3% of their size, and 0.02 eV at most). The search can miss a lower path or form. Of 53 routes that a test searched again, twice as hard and with other potentials, 4 ended with a saddle or a resting form over 0.1 eV lower, and 2 with one that much higher, by up to 23% of the barrier. Binding energies are less sure in proportion. The denser mesh moved 7 of them by 0.03 eV on average (9% of their size, and 0.06 eV at most), and the larger cells moved 10 by 0.04 eV (10%, and 0.14 eV at most).", "host": {"name": "TiSi₂", "structure": "the C54 phase", "space_group": "Fddd (70)", "r²SCAN lattice constants, Å": [4.779, 8.227, 8.523], "r²SCAN bulk modulus, GPa": 151, "supercell": "96 sites, at least 11.85 Å from their images", "formation energy, eV per atom": {"r²SCAN": -0.53, "PBEsol": -0.67, "RPBE": -0.52, "optB86b-vdW": -0.55}, "r²SCAN mean Bader charges, e": {"Ti": 1.25, "Si": -0.62}, "r²SCAN chemical potentials, in eV from the pure elements'": {"Ti-rich": {"Ti": 0.0, "Si": -0.79}, "Si-rich": {"Ti": -1.59, "Si": 0.0}}}, "values": {"migration barrier, eV": {"r²SCAN": 1.21, "PBEsol": 1.28, "RPBE": 1.17, "optB86b-vdW": 1.16}, "vacancy's formation energy, eV": {"against pure Si": {"r²SCAN": 2.46, "PBEsol": 2.91, "RPBE": 2.34, "optB86b-vdW": 2.54}, "Ti-rich": {"r²SCAN": 1.67, "PBEsol": 1.91, "RPBE": 1.56, "optB86b-vdW": 1.72}, "Si-rich": {"r²SCAN": 2.46, "PBEsol": 2.91, "RPBE": 2.34, "optB86b-vdW": 2.54}}, "activation energy with equilibrium vacancies, eV": {"Ti-rich": {"r²SCAN": 2.11, "PBEsol": 2.42, "RPBE": 1.98, "optB86b-vdW": 2.12}, "Si-rich": {"r²SCAN": 2.91, "PBEsol": 3.43, "RPBE": 2.75, "optB86b-vdW": 2.95}}, "binding energy of the lowest pair, eV": {"r²SCAN": 0.77, "PBEsol": 0.77, "RPBE": 0.75, "optB86b-vdW": 0.75}, "activation energy at a fixed concentration of vacancies, eV": {"r²SCAN": 0.44, "PBEsol": 0.51, "RPBE": 0.42, "optB86b-vdW": 0.41}, "r²SCAN binding energy of a pair 5.48 Å apart, partly with the quicker settings, eV": 0.03, "the path's highest hop that moves the guest": {"in which": "the guest moves 2.28 Å", "its top over the lowest pair, eV": {"r²SCAN": 0.76, "PBEsol": 0.85, "RPBE": 0.81, "optB86b-vdW": 0.75}}, "directions": "That barrier is for travel within the (0 0 1) plane or any equivalent. A vacancy that goes further than 5.5 Å from the guest wasn't tried, and might open more directions at that barrier.", "migration barrier in all three dimensions (an upper bound), eV": {"r²SCAN": 1.22, "PBEsol": 1.32, "RPBE": 1.22, "optB86b-vdW": 1.17}, "agreement": "r²SCAN, PBEsol, RPBE and optB86b-vdW put the migration barrier from 1.16 to 1.28 eV, a spread of 10% of r²SCAN's value."}, "rates": {"about": "Each is log₁₀ of a rate in s⁻¹, as ν exp(−E/kT) with that functional's energy. ν is 3.4 THz, the frequency in a sine-shaped well of the limiting hop's r²SCAN height, length and mass. That leaves out the entropy and the number of equivalent hops, which can add two or more decades, and an error of 0.1 eV is 0.75 decades at 400 °C.", "one pair's passages over the highest saddle": {"100 °C": {"r²SCAN": -3.8, "PBEsol": -4.8, "RPBE": -3.3, "optB86b-vdW": -3.1}, "400 °C": {"r²SCAN": 3.5, "PBEsol": 2.9, "RPBE": 3.8, "optB86b-vdW": 3.9}, "800 °C": {"r²SCAN": 6.8, "PBEsol": 6.5, "RPBE": 7.0, "optB86b-vdW": 7.1}}}, "the lowest form, in r²SCAN": {"form": "The guest is on a site of Si, 0.33 Å from its centre. Empty site: Si (2.2 Å from the guest).", "guest's nearest atoms' distances, Å": {"Ti": [2.62, 2.7, 2.78, 2.93, 2.93], "Si": [2.79, 2.81, 2.89, 3.04, 3.06, 3.06, 3.31]}, "guest's Bader charge, e": -0.4, "guest's Bader volume, Å³": 23.3, "guest's moment, μB": 0.0, "relaxation volume, Å³": 12.4, "atoms around the guest (x y z from it, Å)": "Ti -1.50 -0.88 -1.97; Ti 2.32 1.35 0.34; Ti 1.04 -0.81 2.45; Si -0.16 2.77 0.29; Si 2.30 -1.58 0.29; Si -1.42 0.56 2.46; Ti -2.61 1.30 0.28; Ti -0.18 -2.91 0.26; Si 1.02 -2.17 -1.88; Si -1.37 1.99 -1.87; Si -2.62 -1.56 0.25; Si 1.02 2.00 2.43; Si -1.36 -2.11 2.38"}, "the highest saddle, in r²SCAN": {"on a hop in which": "an atom of Si moves 2.68 Å", "that atom's nearest atoms' distances, Å": {"Si": [2.3, 2.38], "Ti": [2.46, 2.49, 2.52, 2.75]}, "guest's nearest atoms' distances, Å": {"Ti": [2.65, 2.66, 2.75, 2.78, 2.86], "Si": [2.72, 2.74, 2.88, 2.89, 2.93, 3.2, 3.22, 3.23, 3.23]}, "guest's Bader charge, e": -0.43, "guest's Bader volume, Å³": 20.9, "guest's moment, μB": 0.0, "relaxation volume, Å³": 17.5, "atoms around the guest (x y z from it, Å)": "Ti -1.22 -0.76 -2.23; Ti 1.27 -0.78 2.20; Si -1.34 0.69 2.27; Si 1.33 0.66 -2.29; Ti 2.43 1.29 -0.04; Ti -2.41 1.39 0.00; Ti 0.01 -2.86 -0.01; Si -2.44 -1.52 -0.04; Si 0.14 2.89 0.03; Si 2.49 -1.55 0.01; Si -1.18 -2.07 2.12; Si -1.16 2.09 -2.15; Si 1.25 2.08 2.12; Si 1.21 -2.10 -2.14"}, "path": {"about": "Energies here are r²SCAN's with the quicker settings, over form A, which is the lowest with the final ones. These hops can be repeated without end, and each round advances the guest by 2.39 Å along [1 0 0] on average.", "forms": {"A": {"energy, eV": 0.0, "form": "The guest is on a site of Si, 0.33 Å from its centre. Empty site: Si (2.2 Å from the guest)."}, "B": {"energy, eV": 0.21, "form": "The guest is on a site of Si, 0.4 Å from its centre. Empty site: Si (2.3 Å from the guest)."}, "C": {"energy, eV": 0.7, "form": "The guest is on a site of Si, 0.03 Å from its centre. Empty site: Si (4.7 Å from the guest)."}, "D": {"energy, eV": 0.74, "form": "The guest is on a site of Si, 0.0 Å from its centre. Empty site: Si (5.5 Å from the guest)."}, "E": {"energy, eV": 0.71, "form": "The guest is on a site of Si, 0.0 Å from its centre. Empty site: Si (4.8 Å from the guest)."}, "F": {"energy, eV": 0.24, "form": "The guest is on a site of Si, 0.26 Å from its centre. Empty site: Si (2.5 Å from the guest)."}}, "hops": [{"from": "B", "to": "C", "in which": "an atom of Si moves 2.48 Å", "top, eV": 0.77}, {"from": "C", "to": "D", "in which": "an atom of Si moves 2.68 Å", "top, eV": 1.19}, {"from": "D", "to": "E", "in which": "an atom of Si moves 2.58 Å", "top, eV": 1.02}, {"from": "E", "to": "F", "in which": "an atom of Si moves 2.52 Å", "top, eV": 0.78}, {"from": "F", "to": "F", "in which": "the guest moves 2.28 Å", "top, eV": 0.74}, {"from": "F", "to": "E", "in which": "an atom of Si moves 2.52 Å", "top, eV": 0.78}, {"from": "E", "to": "D", "in which": "an atom of Si moves 2.58 Å", "top, eV": 1.02}, {"from": "D", "to": "C", "in which": "an atom of Si moves 2.68 Å", "top, eV": 1.19}, {"from": "C", "to": "B", "in which": "an atom of Si moves 2.48 Å", "top, eV": 0.77}]}, "run_times": ["r²SCAN relaxation of the perfect supercell, in our DFT code (96 atoms): 31 s on 16 vCPUs (AMD EPYC).", "r²SCAN single points at the full cutoff, on the fine mesh with a search for lower electronic states, and on the coarse mesh, in our DFT code, 2 runs (95 to 96 atoms): 373 to 463 s each on 16 vCPUs (AMD EPYC).", "single points in PBEsol, RPBE, optB86b-vdW, in our DFT code, 2 runs (95 to 96 atoms): 45 to 50 s each on 8 vCPUs (AMD EPYC).", "relaxations of a reference crystal or molecule in each functional, in our DFT code, 8 runs (2 to 8 atoms): 5 to 85 s each on 8 vCPUs (AMD EPYC, Intel Xeon 6975P-C).", "a search for forms and paths with the learned potential PET-OMat-S 1.0, which only proposes structures (95 atoms): 262 s on 8 vCPUs (Intel Xeon).", "a stretch of the search for the lowest path, which is many r²SCAN relaxations and elastic bands, in our DFT code (95 atoms): 216 s on one H100.", "r²SCAN single points at the full cutoff, on the fine mesh with a search for lower electronic states, and on the coarse mesh, in our DFT code, 10 runs (95 to 96 atoms): 21 to 27 s each on one H100.", "single points in PBEsol, RPBE, optB86b-vdW, in our DFT code, 2 runs (95 to 96 atoms): 10 to 32 s each on one H100.", "a search for single sites' forms with the learned potential PET-OMat-S 1.0, which only proposes structures, 2 runs (95 to 96 atoms): 38 to 204 s each on 4 vCPUs (AMD EPYC, Intel Xeon).", "r²SCAN relaxations of one site, in our DFT code, 2 runs (95 to 96 atoms): 45 to 213 s each on 8 vCPUs (AMD EPYC, AMD EPYC 9755)."]}